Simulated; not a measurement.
{"formula": "C12H14Cl4N2O2U", "space_group": "P-1", "property": "orbital make-up of the electronic states", "method": {"name": "r²SCAN+rVV10, with Löwdin's projections of the states", "program": "our DFT code", "known_error": "In our tests on 61 crystals, our DFT code and VASP agreed within 0.05 eV on a centre and 1 point on a share nine times in ten, but another choice of orbitals often changes a share by 10 to 60% of itself, and typically moves a centre by 0.1 eV, or by 0.3 for an early metal's d and 0.7 for a metal's p."}, "notes": ["Our DFT code projects the states on free atoms' orbitals, made orthogonal by Löwdin's method, and our own script averages over energy, so counts and shares are approximate.", "A shell's centre is the mean energy of the middle 80% of its filled states, over all its element's atoms, and its marks are the means around their 10% and 90% points. Its count includes its share of the bonds, so a formally empty shell has one too.", "Energies are from the valence-band top, and states are counted down to −12 eV. A shell may have gaps between its marks, so its centre is a mean and needn't be a level. Weight in a distant band can pull a mark far out, and the centre too.", "In reality the 5f states of U are much changed by spin–orbit coupling and by correlation, which are left out, so their figures are only a rough guide.", "The shares of the highest filled and the lowest empty state are means over any states that are degenerate with them. Those within 0.3 eV can differ, since a flatter band nearby can outweigh that state.", "The rest of the states lies in shells that aren't named, such as most elements' outer s, or in no orbital, as between the atoms. Most metals' empty p shells aren't projected on, so their neighbours' counts and shares take in part of that weight.", "The d shell of U is wide enough to take in part of the neighbours' states, so its weight in the filled states can be too high.", "The remaining notes are on the crystal's structure and ground state.", "In a crystal of molecules, the gap in r²SCAN+rVV10 was typically 35 to 45% narrower than by G₀W₀ in our tests.", "With spin–orbit coupling a gap in r²SCAN+rVV10 is usually too narrow, so it needn't be nearer the real one than the gap without."], "caution": "Some of these results are doubtful; see the notes after them.", "structure": {"cell": {"a": 6.857, "b": 8.209, "c": 8.556, "alpha": 83.5, "beta": 71.83, "gamma": 65.57}, "sites": [["N", "2i", 0.4743, 0.2853, 0.7783], ["H", "2i", 0.0832, 0.4886, 0.6483], ["H", "2i", 0.0964, 0.7938, 0.5612], ["H", "2i", 0.1953, 0.318, 0.4969], ["H", "2i", 0.2986, 0.5095, 0.9309], ["H", "2i", 0.3453, 0.9355, 0.3766], ["H", "2i", 0.3792, 0.2225, 0.8539], ["H", "2i", 0.4689, 0.3295, 0.2392], ["U", "1a", 0, 0, 0], ["C", "2i", 0.1141, 0.4626, 0.5183], ["C", "2i", 0.2262, 0.723, 0.4524], ["C", "2i", 0.2614, 0.5504, 0.4134], ["C", "2i", 0.3608, 0.8034, 0.3539], ["C", "2i", 0.4343, 0.4638, 0.2737], ["C", "2i", 0.4348, 0.4506, 0.8213], ["O", "2i", 0.2148, 0.7961, 0.0321], ["Cl", "2i", 0.1654, 0.1924, 0.1163], ["Cl", "2i", 0.2614, 0.0176, 0.7015]], "relaxed_in": "r²SCAN+rVV10", "starting_structure": "a measured one from the Crystallography Open Database"}, "values": {"filled_shells": {"N 2p": {"electrons_per_atom": 3.5, "centre_eV": -6.47, "lower_mark_eV": -10.7, "upper_mark_eV": -2.0}, "H 1s": {"electrons_per_atom": 0.7, "centre_eV": -5.43, "lower_mark_eV": -9.7, "upper_mark_eV": -2.5}, "U 6d": {"electrons_per_atom": 1.8, "centre_eV": -2.56, "lower_mark_eV": -3.3, "upper_mark_eV": -1.5}, "U 5f": {"electrons_per_atom": 2.7, "centre_eV": -1.53, "lower_mark_eV": -2.4, "upper_mark_eV": -0.3}, "C 2p": {"electrons_per_atom": 2.9, "centre_eV": -4.54, "lower_mark_eV": -9.4, "upper_mark_eV": -1.1}, "O 2p": {"electrons_per_atom": 4.4, "centre_eV": -2.43, "lower_mark_eV": -3.9, "upper_mark_eV": -0.9}, "Cl 3p": {"electrons_per_atom": 5.5, "centre_eV": -0.94, "lower_mark_eV": -2.0, "upper_mark_eV": -0.3}}, "shares_within_0.3_eV_of_the_valence_band_top_percent": {"Cl 3p": 58, "U 5f": 13, "O 2p": 12, "C 2p": 11, "the rest": 4}, "shares_within_0.3_eV_of_the_conduction_band_bottom_percent": {"U 5f": 93, "Cl 3p": 6, "the rest": 1}, "shares_of_the_highest_filled_state_percent": {"Cl 3p": 56, "U 5f": 16, "O 2p": 13, "C 2p": 10, "the rest": 5}, "shares_of_the_lowest_empty_state_percent": {"U 5f": 99}}, "ground_state": {"method": "r²SCAN+rVV10", "program": "our DFT code", "energy_above_hull_meV_per_atom": 145, "magnetic_order": "none"}, "notes_on_the_results": {"notes": ["What a shell has below the lowest energy that is counted, as in the 2s bands of N, O and F, is left out, so its count can be short. That limit may run through a band here, so the marks and centres of N 2p may depend on it."]}, "run_times": {"this_property": ["Our DFT code, r²SCAN+rVV10 single point with density of states (35 atoms, 60 k-points, 560-point k-mesh for the density of states): 2.1 min on 16 vCPUs (Intel Xeon)."]}}